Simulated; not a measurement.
{"formula": "Cs2Li3GaS4", "space_group": "Ibam", "property": "electric field gradients and quadrupole couplings", "method": {"name": "r²SCAN", "program": "dft", "known_error": "In our tests on 74 crystals, 83 quadrupole couplings of various elements lay typically 10% from the measured ones, and within 25% four times in five, though small ones can be far off."}, "notes": ["The gradients are for atoms at rest. Vzz is the tensor's principal value of largest size. A coupling is the size of eQVzz/h, for the isotope's tabulated quadrupole moment Q (Stone, IAEA, INDC(NDS)-0833, 2021). A site's number counts its element's sites in the structure's order.", "The remaining notes are on the crystal's structure and ground state.", "The gap in r²SCAN is typically 20 to 30% too narrow, by our tests."], "values": {"sites": {"Cs": {"Vzz_1e21_V_per_m2": -3.4, "asymmetry": 0.51, "isotope": "133Cs", "quadrupole_coupling_size_MHz": 0.282, "highest_NQR_line_MHz": 0.059}, "Li1": {"Vzz_1e21_V_per_m2": 0.011, "asymmetry": 0.79, "isotope": "7Li", "quadrupole_coupling_size_MHz": 0.011, "highest_NQR_line_MHz": 0.006}, "Li2": {"Vzz_1e21_V_per_m2": 0.064, "asymmetry": 0.29, "isotope": "7Li", "quadrupole_coupling_size_MHz": 0.062, "highest_NQR_line_MHz": 0.032}, "Ga": {"Vzz_1e21_V_per_m2": 1.52, "asymmetry": 0.19, "Vzz_axis": "along c", "isotope": "69Ga", "quadrupole_coupling_size_MHz": 6.29, "highest_NQR_line_MHz": 3.16}, "S": {"Vzz_1e21_V_per_m2": 9.1, "asymmetry": 0.06, "isotope": "33S", "quadrupole_coupling_size_MHz": 15.3, "highest_NQR_line_MHz": 7.64}}}, "structure": {"cell": {"a": 5.845, "b": 11.644, "c": 13.995}, "sites": [["Cs", "8j", 0.2381, 0.1266, 0], ["Li", "4a", 0, 0, 0.25], ["Li", "8g", 0, 0.2432, 0.25], ["Ga", "4b", 0.5, 0, 0.25], ["S", "16k", 0.2298, 0.3822, 0.1594]], "relaxed_in": "r²SCAN", "starting_structure": "a guess, made by putting other elements into another crystal's structure, and relaxing or resizing it with learned potentials"}, "ground_state": {"method": "r²SCAN", "program": "dft", "energy_above_hull_meV_per_atom": 0, "magnetic_order": "none"}, "notes_on_the_results": {"notes": ["By Löwdin's projections, Ga's p orbital along the axis of Vzz holds 0.58 electrons, and the two across it 0.62 each on average. These counts move charge from anions to cations, so they compare only between sites with like neighbours, and to about 0.03 electron. In our tests an imbalance of under 0.2 electron followed the gradient poorly."]}, "run_times": {"this_property": ["r²SCAN single point with electric field gradients (20 atoms, 80 k-points): 43 s on 4 vCPUs (Intel Xeon).", "r²SCAN single point (20 atoms, 80 k-points): 37 s on 4 vCPUs (Intel Xeon).", "Together these used 5.3 vCPU-minutes."]}}